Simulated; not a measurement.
{"series": "on several surfaces: first Si₂Cl₆ binds at X–H and loses Cl as HCl; and in this step NH₃ replaces the grafted group's Cl with NH₂, releasing HCl", "what_changes": "the surface", "about": "These values are gathered from the members' own records, and the series may have further members that aren't given here. A pair of members is compared in the methods that have both. The methods disagree on it if two put it in opposite orders, each by more than any stated margin, and it's otherwise too close to tell if one is within that margin. Signs are counted likewise. A percentage is null where the mean size is within the margin. Agreement between methods doesn't show that they're right.", "quantities": [{"quantity": "the adsorption energy, in eV", "methods_and_checks": ["Plane-wave PAW DFT on slabs in the DFT code, with no zero-point terms. A learned potential proposed the structures, r²SCAN+rVV10 converged them, and any other method is a single point on those. This sort of step missed our check against measurements. Against 4 measured apparent activation energies, of silanes with silica's OH and of water with Al–CH₃, with zero-point terms added, r²SCAN+rVV10 was off by 0.27 eV on average (31% of their mean size), and too low in 2. On the same structures the error was 0.26 eV (30%) in HSE06-D3(BJ), 0.28 eV (33%) in rev-vdW-DF2, 0.48 eV (56%) in RPBE. Of 5 differences over 0.3 eV between those cases, r²SCAN+rVV10 had the right sign in 3, and was off by 0.45 eV (55%) on average. One reference was measured in supercritical CO₂, and one is our slope through two measured rates. No barrier of a metal precursor, or on a nitride, was checked. As a rough test of energies, one molecule's ligand exchanges in r²SCAN+rVV10 released this share of a whole cycle's measured heat, which includes the film's condensation: 72% for Al₂O₃. RPBE has no dispersion term, so can put a state that dispersion binds, as it does a large adsorbed molecule, far too high. The methods' agreement is therefore also counted without it. A value “on a cluster” is a hybrid's on the slab, corrected to the named method on a cluster that is cut from it, and so isn't independent of that hybrid's."], "members": [{"member": "α-cristobalite SiO₂(101) with 4.9 single silanols per nm²", "note": "Its own record lists a doubt.", "r²SCAN+rVV10": -0.91, "CCSD(T) on a cluster": -0.81, "HSE06-D3(BJ)": -0.91, "rev-vdW-DF2": -0.84, "RPBE": -0.31, "ωB97M-V": -0.87}, {"member": "β-Si₃N₄(0001) with 6.0 NH₂ and 6.0 NH per nm²", "note": "Its own record lists a doubt.", "r²SCAN+rVV10": -0.59, "CCSD(T) on a cluster": -0.47, "HSE06-D3(BJ)": -0.54, "rev-vdW-DF2": -0.5, "RPBE": 0.12, "ωB97M-V": -0.54}], "agreement": {"margin": 0.03, "all methods but CCSD(T) on a cluster and RPBE": {"on_each_member's_sign": {"agree": 2, "disagree": 0}, "on_each_pair's_order": {"agree": 1, "disagree": 0}}, "all methods": {"on_each_member's_sign": {"agree": 1, "disagree": 1}, "on_each_pair's_order": {"agree": 1, "disagree": 0}}, "HSE06-D3(BJ) against r²SCAN+rVV10": {"on_each_member's_sign": {"agree": 2, "disagree": 0}, "on_each_pair's_order": {"agree": 1, "disagree": 0}, "mean_difference": 0.025, "mean_absolute_difference_as_percent_of_the_mean_size": 3.3, "mean_absolute_difference_in_changes_between_members_as_percent_of_their_mean_size": 15.6}, "rev-vdW-DF2 against r²SCAN+rVV10": {"on_each_member's_sign": {"agree": 2, "disagree": 0}, "on_each_pair's_order": {"agree": 1, "disagree": 0}, "mean_difference": 0.08, "mean_absolute_difference_as_percent_of_the_mean_size": 10.7, "mean_absolute_difference_in_changes_between_members_as_percent_of_their_mean_size": 6.2}, "ωB97M-V against r²SCAN+rVV10": {"on_each_member's_sign": {"agree": 2, "disagree": 0}, "on_each_pair's_order": {"agree": 1, "disagree": 0}, "mean_difference": 0.045, "mean_absolute_difference_as_percent_of_the_mean_size": 6.0, "mean_absolute_difference_in_changes_between_members_as_percent_of_their_mean_size": 3.1}, "CCSD(T) on a cluster against r²SCAN+rVV10": {"on_each_member's_sign": {"agree": 2, "disagree": 0}, "on_each_pair's_order": {"agree": 1, "disagree": 0}, "mean_difference": 0.11, "mean_absolute_difference_as_percent_of_the_mean_size": 14.7, "mean_absolute_difference_in_changes_between_members_as_percent_of_their_mean_size": 6.3}, "RPBE against r²SCAN+rVV10": {"on_each_member's_sign": {"agree": 1, "disagree": 1}, "on_each_pair's_order": {"agree": 1, "disagree": 0}, "mean_difference": 0.655, "mean_absolute_difference_as_percent_of_the_mean_size": 87.3, "mean_absolute_difference_in_changes_between_members_as_percent_of_their_mean_size": 34.4}}}, {"quantity": "the reaction energy, in eV", "methods_and_checks": ["Plane-wave PAW DFT on slabs in the DFT code, with no zero-point terms. A learned potential proposed the structures, r²SCAN+rVV10 converged them, and any other method is a single point on those. This sort of step missed our check against measurements. Against 4 measured apparent activation energies, of silanes with silica's OH and of water with Al–CH₃, with zero-point terms added, r²SCAN+rVV10 was off by 0.27 eV on average (31% of their mean size), and too low in 2. On the same structures the error was 0.26 eV (30%) in HSE06-D3(BJ), 0.28 eV (33%) in rev-vdW-DF2, 0.48 eV (56%) in RPBE. Of 5 differences over 0.3 eV between those cases, r²SCAN+rVV10 had the right sign in 3, and was off by 0.45 eV (55%) on average. One reference was measured in supercritical CO₂, and one is our slope through two measured rates. No barrier of a metal precursor, or on a nitride, was checked. As a rough test of energies, one molecule's ligand exchanges in r²SCAN+rVV10 released this share of a whole cycle's measured heat, which includes the film's condensation: 72% for Al₂O₃. RPBE has no dispersion term, so can put a state that dispersion binds, as it does a large adsorbed molecule, far too high. The methods' agreement is therefore also counted without it. A value “on a cluster” is a hybrid's on the slab, corrected to the named method on a cluster that is cut from it, and so isn't independent of that hybrid's."], "members": [{"member": "α-cristobalite SiO₂(101) with 4.9 single silanols per nm²", "note": "Its own record lists a doubt.", "r²SCAN+rVV10": 0.15, "CCSD(T) on a cluster": 0.15, "HSE06-D3(BJ)": 0.18, "rev-vdW-DF2": 0.14, "RPBE": 0.19, "ωB97M-V": 0.16}, {"member": "β-Si₃N₄(0001) with 6.0 NH₂ and 6.0 NH per nm²", "note": "Its own record lists a doubt.", "r²SCAN+rVV10": 0.25, "HSE06-D3(BJ)": 0.28, "rev-vdW-DF2": 0.23, "RPBE": 0.25, "ωB97M-V": 0.22}], "agreement": {"margin": 0.03, "all methods but CCSD(T) on a cluster and RPBE": {"on_each_member's_sign": {"agree": 2, "disagree": 0}, "on_each_pair's_order": {"agree": 1, "disagree": 0}}, "all methods": {"on_each_member's_sign": {"agree": 2, "disagree": 0}, "on_each_pair's_order": {"agree": 1, "disagree": 0}}, "HSE06-D3(BJ) against r²SCAN+rVV10": {"on_each_member's_sign": {"agree": 2, "disagree": 0}, "on_each_pair's_order": {"agree": 1, "disagree": 0}, "mean_difference": 0.03, "mean_absolute_difference_as_percent_of_the_mean_size": 15.0, "mean_absolute_difference_in_changes_between_members_as_percent_of_their_mean_size": 0.0}, "rev-vdW-DF2 against r²SCAN+rVV10": {"on_each_member's_sign": {"agree": 2, "disagree": 0}, "on_each_pair's_order": {"agree": 1, "disagree": 0}, "mean_difference": -0.015, "mean_absolute_difference_as_percent_of_the_mean_size": 7.5, "mean_absolute_difference_in_changes_between_members_as_percent_of_their_mean_size": 10.0}, "ωB97M-V against r²SCAN+rVV10": {"on_each_member's_sign": {"agree": 2, "disagree": 0}, "on_each_pair's_order": {"agree": 1, "disagree": 0}, "mean_difference": -0.01, "mean_absolute_difference_as_percent_of_the_mean_size": 10.0, "mean_absolute_difference_in_changes_between_members_as_percent_of_their_mean_size": 40.0}, "RPBE against r²SCAN+rVV10": {"on_each_member's_sign": {"agree": 2, "disagree": 0}, "on_each_pair's_order": {"agree": 1, "disagree": 0}, "mean_difference": 0.02, "mean_absolute_difference_as_percent_of_the_mean_size": 10.0, "mean_absolute_difference_in_changes_between_members_as_percent_of_their_mean_size": 40.0}}}]}